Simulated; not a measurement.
{"formula": "Ca8CuIn2", "space_group": "C2/m", "property": "Bader charges", "method": {"name": "r²SCAN, with Bader's analysis of the density", "program": "our DFT code", "known_error": "In our tests on over 100 crystals, our DFT code's and VASP's mean charges of an element differed by 0.01 e in the median, and by about 0.3 e at most, in perchlorates, where our DFT code's match a calculation with all the electrons."}, "notes": ["Sites are numbered by element in the order of the structure's list, and are given only where an element's atoms differ by 0.05 e or more.", "A Bader charge is not an oxidation state: in a salt it's usually smaller, and in an alloy it also counts how the atoms share the space.", "Our own script averages the atoms' charges, and gives any maximum of the density on a bond between two like atoms of a non-metal or metalloid to those atoms.", "Electrons between the atoms, as in an electride, count as an atom's unless the density has a maximum there."], "structure": {"cell": {"a": 18.853, "b": 5.433, "c": 7.342, "beta": 109}, "sites": [["Ca", "4i", 0.0964, 0, 0.4326], ["Ca", "4i", 0.1558, 0, 0.9536], ["Ca", "4i", 0.2943, 0, 0.7069], ["Ca", "4i", 0.4773, 0, 0.2126], ["Cu", "2a", 0, 0, 0], ["In", "4i", 0.3199, 0, 0.2956]], "relaxed_in": "r²SCAN", "starting_structure": "a calculated one from the Alexandria database"}, "values": {"mean_charges_e": {"Ca": 1.17, "Cu": -3.25, "In": -3.08}, "charges_of_unlike_sites_e": {"Ca1": 1.13, "Ca2": 1.22, "Ca3": 1.19, "Ca4": 1.16}, "mean_basin_volumes_Å3": {"Ca": 19.4, "Cu": 64.9, "In": 67.8}}, "ground_state": {"method": "r²SCAN", "program": "our DFT code", "energy_above_hull_meV_per_atom": 46, "magnetic_order": "none"}, "run_times": {"this_property": ["Our DFT code, r²SCAN single point with Bader charges (11 atoms, 240 k-points): 16 s on 16 vCPUs (AMD EPYC)."]}}